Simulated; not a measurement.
{"formula": "Sr2Y3Sn4", "space_group": "P2_1/c", "property": "magnetic moments under pressure", "method": {"name": "r²SCAN, from cells of slightly less and more volume with the shape and atoms relaxed, at 0 K", "program": "dft", "known_error": "In our tests of r²SCAN on three strongly magnetic metals, the net moment's fall with pressure was within 12% of the measured one in two of them, but three times too small in YFe₂, and in 29 crystals whose d ln m/d ln V was 1 or more, another meta-GGA found no magnetic order in half, and typically differed by a factor of two in the rest."}, "notes": ["The values leave out spin–orbit coupling."], "caution": "The crystal's structure or ground state is in some doubt; see the notes after the results.", "values": {"log_moment_slope_with_log_volume": 0.33, "hydrostatic_bulk_modulus_GPa": 51.9}, "structure": {"cell": {"a": 8.405, "b": 8.548, "c": 8.118, "beta": 107.39}, "sites": [["Sr", "4e", 0.3087, 0.1781, 0.4334], ["Y", "2a", 0, 0, 0], ["Y", "4e", 0.2527, 0.6689, 0.2468], ["Sn", "4e", -0.0007, 0.1267, 0.6329], ["Sn", "4e", 0.4142, 0.5381, 0.6326]], "relaxed_in": "r²SCAN", "starting_structure": "a guess, made by putting other elements into another crystal's structure, and relaxing or resizing it with learned potentials"}, "ground_state": {"method": "r²SCAN", "program": "dft", "energy_above_hull_meV_per_atom": 0, "magnetic_order": "ferromagnetic", "kind_of_order_is_decided_in_this_method": false}, "notes_on_the_results": {"notes": ["With 2% less and more volume (steps of 0.02 in ln V), and the shape and atoms relaxed, in the same magnetic order, the pressure changes by +1.08 and −0.99 GPa, which is a bulk modulus of 51.9 GPa. Each 1% of volume changes a by 0.31%, b by 0.34% and c by 0.33%, and the angles too.", "The integral of the spin density's size, which is 0.12 μB per atom, changes by −0.70% when squeezed and by +0.63% when stretched, so d ln m/d ln V is 0.33. The net moment changes by −0.004 and +0.003 μB per formula unit.", "The remaining notes are on the crystal's structure and ground state.", "The magnetic order is undecided, since the lowest states are too close to rank with confidence. DFT often gives a metal weak moments that the real one lacks, so this one's may not be real."]}, "run_times": {"this_property": ["r²SCAN relaxation in a fixed cell, 7 runs (18 atoms, 150 k-points, spin-polarised): from 50 s (1 step) to 4.5 min (4 steps) on 16 vCPUs (Intel Xeon), summing to 19 min."]}}